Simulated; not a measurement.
{"formula": "MnSe3O9", "space_group": "Cc", "property": "magnetic ground state among collinear orders", "method": {"name": "r²SCAN+U (U = 1.7 eV on Mn)", "program": "dft", "known_error": "On oxides and halides with a U in our tests, it told rightly whether a magnet has a net moment or is an antiferromagnet in 158 of 184, missed measured ordered moments by 0.3 μB on average, and gave an order to 10 of 11 that really have none. Its competing phases and elements may have used any of our builds. Put on one zero, their energies agreed within 0.13 meV per atom in nine of ten, but about one magnetic run in fifty ended in another state."}, "notes": ["The moments are spins alone, and a site's is that within a sphere whose radius is about 0.4 of its atom's shortest bond.", "In our tests on oxides of divalent Mn or Ni, the gap in r²SCAN with a U was mostly too narrow, by up to 1.8 eV."], "caution": "Some of these results are doubtful; see the notes after them.", "values": {"magnetic_order": "antiferromagnetic", "kind_of_order_is_decided_in_this_method": true, "net_moment_μB_per_formula_unit": 0.0, "site_moments_μB": {"Mn": [4.24, -4.24]}, "list_of_orders": [{"order": "the ground state's order (spins opposed in none of the Mn–Mn pairs at 5.69 Å and half at 5.74 Å)", "energy_meV_per_magnetic_atom": -2.5}, {"order": "spins opposed in all of the Mn–Mn pairs at 5.69 Å and all at 5.74 Å", "energy_meV_per_magnetic_atom": -2.2}, {"order": "spins opposed in all of the Mn–Mn pairs at 5.69 Å and none at 5.74 Å", "energy_meV_per_magnetic_atom": -2.2}, {"order": "spins opposed in half of the Mn–Mn pairs at 5.69 Å and all at 5.74 Å", "energy_meV_per_magnetic_atom": -1.4}, {"order": "parallel spins", "energy_meV_per_magnetic_atom": 0}]}, "structure": {"cell": {"a": 13.895, "b": 7.491, "c": 9.715, "beta": 125.8}, "sites": [["Mn", "4a", 0, 0.1983, 0], ["Se", "4a", 0.1374, 0.4302, 0.8209], ["Se", "4a", 0.2675, 0.0062, 0.7844], ["Se", "4a", 0.3542, 0.3526, 0.7009], ["O", "4a", 0.0486, 0.3294, 0.8536], ["O", "4a", 0.0577, 0.4294, 0.1656], ["O", "4a", 0.1357, -0.0028, 0.1055], ["O", "4a", 0.2138, 0.3748, 0.537], ["O", "4a", 0.2773, 0.1175, 0.9327], ["O", "4a", 0.3263, 0.1913, 0.3306], ["O", "4a", 0.3645, 0.1211, 0.7422], ["O", "4a", 0.383, 0.4584, 0.8662], ["O", "4a", 0.4528, 0.3901, 0.6667]], "relaxed_in": "r²SCAN+U (U = 1.7 eV on Mn)", "starting_structure": "a calculated one from the Alexandria database"}, "ground_state": {"method": "r²SCAN+U", "program": "dft", "energy_above_hull_meV_per_atom": 116}, "notes_on_the_results": {"notes": ["By their coarse meshes of k-points, the list's energies can be several meV off.", "In a separate calculation of its elastic constants at 0 K, a strain lowered the structure's energy, so it came out mechanically unstable. These values are for it undistorted.", "Spins are parallel out to 5.69 Å, and opposed in half of the Mn–Mn pairs at 5.74 Å and in all at 6.64 Å. The spins form (110) layers 2.5 to 3.8 Å apart, two up and two down.", "This is the lowest state found from nine collinear starts. The list's distances and energies, per Mn, are from rougher runs with fewer k-points, on the structure relaxed from parallel spins. With the full k-points, and relaxed only where that promised a gain, this state lies 2.5 meV per Mn below parallel spins. Relaxing this order promised next to no gain, so its structure is the one to which the parallel start relaxed. The list leaves out further states, from −1.2 up."]}}